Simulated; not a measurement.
{"material": "amorphous SiO₂/largely crystalline HfO₂ with an oxide layer of 75% Gd and 25% B", "family": "dipole layers between amorphous silica and largely crystalline hafnia", "design": {"dopant": "B", "codopant": "Gd", "share": 75}, "added_cations_1e14_per_cm2": {"B": 1.81, "Gd": 5.44}, "method": "Learned potentials made this structure. NEP89 quenched the two films, and PET-MAD relaxed them, and then, with every mass set to 25 u, melted the middle of the stack at 5000 K, held it at 3200 K for 4.5 ps, cooled it to 1400 K in 9 ps and then to 100 K, and relaxed it. r²SCAN in VASP at 420 eV (PAW, Γ point, dipole correction) then relaxed it for up to 12 steps, towards 0.12 eV/Å. Atoms tagged 0 stayed where the potentials put them, and those tagged 2 moved as one body. A threshold shift is the vacuum step of a blank, which is the same stack with a layer of HfO₂, less this stack's. The learned potential is poor for open 4f shells, so it melted Y in place of Gd, and only the DFT relaxation tells the two apart. There Gd is trivalent, with its 4f electrons held in the core, so their levels are left out of the gap. Our DFT code has no PAW file of Eu, Gd or Yb with 4f in the core, so VASP calculated these cells. The undoped ones are our DFT code's.", "check_against_measurements": "This method missed its check: for six elements, differences between mean shifts were 0.32 V off, where 0.25 was allowed and predicting no change gives 0.44. That supports a large change's direction, and not its size. The other quantities are unchecked. No measured shift was compared for B. Measured with Gd alone, in other stacks: about −0.35 V from a cap of unknown dose, though +0.11 V without the gate's silicon overlayer (Caraveo-Frescas et al., Applied Physics Letters, 2012).", "limits": "There is no silicon channel, gate metal or fixed charge, and the layer was put at the interface by hand. The potentials have no explicit long-range electrostatics. PET-MAD's energies favour large dipoles more than r²SCAN's do, so it probably exaggerates differences between layers. The slab's free faces can set its gap. The melt's height is fixed by an assumed volume for each oxide, which the added thickness mostly repeats.", "note": "This is one small glass. Its step scatters from glass to glass by 0.6 to 1.2 V, depending on the layer, so only the mean of many is a prediction. A state's shares are of its weight inside VASP's PAW spheres, and another division would give other shares.", "zero_of_the_shifts": "The blank only adds HfO₂ to HfO₂, which should shift nothing, yet its vacuum step lies 0.26 ± 0.05 V from that of the stack with no layer, for an unknown cause. So the zero of these shifts is unsure by about that much, and those from the blank were mostly more negative than the measured ones.", "threshold_shift_of_all_cells_V": {"mean": -0.361, "standard_error": 0.087, "cells": 128, "mean_from_the_stack_with_no_layer": -0.096}, "r2SCAN": {"vacuum_step_hafnia_less_silica_eV": -1.401, "slab_gap_eV": 4.281, "highest_filled_state_shares": {"O": 0.92, "Si": 0.0, "Hf": 0.0, "B": 0.0, "Gd": 0.07}, "lowest_empty_state_shares": {"O": 0.13, "Si": 0.0, "Hf": 0.86, "B": 0.0, "Gd": 0.01}, "threshold_shift_V": 0.485, "largest_force_left_eV_per_angstrom": 0.781, "dopants": {"B": {"effective_coordination_number": 3.34, "oxygen_bond_angstrom": 1.428, "share_of_its_oxygens_on_Si": 0.14, "share_of_its_oxygens_on_Hf": 0.71}, "Gd": {"effective_coordination_number": 5.01, "oxygen_bond_angstrom": 2.276, "share_of_its_oxygens_on_Si": 0.52, "share_of_its_oxygens_on_Hf": 0.56}}, "Si_O_Si_bridges": 41, "oxygens_on_one_Si": 14, "O_O_bonds": 0}, "structure_from_the_learned_potentials": {"cell_angstrom": [10.5, 10.5, 30.0], "elements": "O O O O O O O O O O Si O O Si O Si O Si Si Si O O Si O Si Si O O O O O O O O O Si Si Si Si O O O O Si Si Si Si O O O O O O Si O Si Si Si O Si Si O O O Si O O O O O O O O O Hf O O Hf O O O O Hf Hf O Hf Hf O O O O O O O Hf Hf Hf O O O Hf O O O O Hf O O O O O Hf Hf O O O O Hf O O O Hf Hf O O Hf Hf O O O Hf O Hf O O Hf Hf O Hf O Hf O O O O B O O O Gd Gd O Gd O O O Gd O O O B Gd O Gd", "tags": "11111101011001100110110011000111111010000000110010101101010001010100000021221212222211112112111112211221111222121222221121212211222221111121221111111111111111111111", "positions_angstrom": [[5.052, 5.027, 15.49], [7.344, 6.424, 14.37], [9.185, 9.88, 11.163], [2.876, 1.352, 11.575], [9.682, 6.78, 11.783], [1.275, 10.236, 13.32], [4.453, 9.65, 7.219], [0.279, 5.047, 13.849], [8.537, 1.467, 6.77], [10.205, 0.294, 15.477], [6.34, 5.144, 14.43], [7.376, 3.233, 5.457], [0.946, 4.693, 7.459], [2.559, 10.391, 12.288], [5.966, 10.434, 10.936], [6.876, 3.673, 9.38], [5.668, 2.308, 6.982], [5.018, 9.424, 13.974], [1.625, 2.211, 10.879], [7.638, 4.477, 6.498], [7.247, 4.905, 10.375], [6.982, 2.146, 9.893], [7.037, 1.801, 6.242], [3.736, 7.984, 9.278], [1.331, 3.88, 13.546], [10.198, 10.332, 10.074], [4.227, 7.091, 6.871], [0.634, 2.072, 7.05], [2.06, 8.692, 7.352], [9.307, 8.995, 13.915], [5.438, 5.29, 13.018], [1.214, 6.926, 10.154], [0.93, 8.501, 15.348], [1.331, 3.408, 11.942], [0.747, 0.815, 10.817], [10.15, 5.696, 7.483], [6.888, 6.467, 10.051], [1.544, 3.213, 7.788], [5.978, 0.838, 9.629], [6.539, 0.26, 5.865], [0.088, 8.867, 9.184], [5.784, 6.479, 8.848], [7.687, 3.846, 7.996], [4.573, 2.698, 8.108], [4.9, 6.68, 12.4], [2.662, 7.658, 10.532], [0.469, 8.68, 7.602], [9.09, 5.178, 6.357], [2.445, 9.1, 11.283], [5.279, 3.87, 9.023], [8.169, 7.485, 9.964], [10.352, 9.984, 6.827], [3.859, 10.259, 13.263], [0.221, 9.663, 14.409], [9.738, 0.863, 8.957], [3.581, 4.323, 15.549], [5.798, 6.813, 7.24], [9.95, 6.854, 10.213], [4.536, 1.378, 9.064], [9.944, 0.983, 7.357], [3.575, 8.362, 7.689], [6.108, 7.153, 11.351], [6.461, 5.6, 6.411], [0.968, 2.58, 14.411], [6.073, 9.755, 7.082], [4.848, 7.857, 13.536], [9.519, 5.755, 8.976], [6.605, 8.215, 6.93], [3.15, 3.108, 7.447], [6.627, 10.364, 8.498], [1.504, 2.949, 9.376], [10.481, 7.232, 7.085], [4.623, 1.233, 22.726], [3.516, 6.677, 11.551], [1.121, 7.954, 24.115], [1.118, 9.208, 22.532], [5.313, 10.029, 18.149], [6.369, 5.37, 23.015], [6.56, 9.866, 13.672], [1.123, 6.482, 22.727], [6.369, 3.995, 24.485], [8.117, 9.21, 22.532], [9.87, 5.371, 23.015], [4.622, 2.702, 24.117], [9.009, 6.84, 16.842], [1.076, 3.845, 20.41], [9.762, 1.176, 18.991], [9.818, 5.052, 20.85], [8.12, 6.485, 22.725], [2.684, 0.203, 16.81], [4.733, 1.975, 18.671], [1.123, 3.957, 22.535], [1.077, 5.037, 18.814], [6.54, 10.244, 20.894], [2.967, 6.016, 18.479], [0.987, 9.107, 20.299], [1.765, 8.964, 17.087], [2.872, 1.555, 24.543], [2.87, 3.996, 24.493], [0.501, 9.957, 18.464], [8.065, 3.633, 20.456], [9.866, 1.556, 24.542], [2.872, 6.806, 24.543], [2.852, 2.474, 20.792], [7.959, 4.783, 18.719], [4.608, 1.112, 16.826], [3.638, 2.706, 16.005], [6.37, 9.246, 24.49], [8.121, 1.238, 22.716], [4.62, 6.485, 22.724], [1.375, 1.886, 19.182], [9.868, 0.12, 23.016], [4.57, 3.546, 20.432], [6.369, 6.804, 24.542], [9.87, 6.806, 24.541], [4.626, 9.209, 22.53], [4.617, 3.958, 22.534], [2.87, 0.12, 23.015], [4.647, 4.72, 18.802], [9.841, 2.599, 20.46], [1.119, 1.233, 22.732], [6.246, 6.041, 19.138], [4.622, 7.954, 24.115], [9.832, 2.31, 17.284], [2.871, 9.247, 24.484], [8.12, 2.704, 24.111], [5.241, 8.317, 17.186], [6.282, 2.492, 20.735], [8.12, 3.962, 22.529], [6.375, 1.553, 24.54], [8.119, 7.955, 24.116], [9.869, 3.998, 24.486], [6.373, 0.118, 23.014], [2.876, 5.062, 20.722], [7.888, 2.231, 18.901], [8.22, 9.076, 20.464], [6.397, 0.906, 19.318], [8.188, 10.28, 18.835], [1.12, 2.706, 24.119], [6.342, 5.042, 20.887], [2.871, 5.368, 23.02], [9.865, 9.247, 24.487], [9.919, 10.42, 20.838], [7.584, 7.441, 19.579], [4.91, 9.69, 15.592], [2.266, 1.408, 20.135], [7.355, 8.612, 16.457], [6.638, 1.409, 16.468], [2.449, 0.136, 20.59], [7.887, 3.282, 16.85], [9.734, 6.319, 18.971], [9.943, 7.885, 20.475], [7.921, 10.329, 15.35], [7.269, 3.896, 14.882], [6.578, 6.62, 17.149], [3.326, 7.733, 16.896], [1.226, 1.886, 16.282], [2.772, 5.051, 16.758], [1.676, 7.718, 18.885], [2.819, 4.389, 14.112], [7.752, 7.31, 16.748], [9.474, 6.653, 13.951], [4.689, 7.294, 18.934], [7.393, 9.088, 11.718]]}, "structure_after_r2SCAN": {"cell_angstrom": [10.5, 10.5, 30.0], "elements": "O O O O O O O O O O Si O O Si O Si O Si Si Si O O Si O Si Si O O O O O O O O O Si Si Si Si O O O O Si Si Si Si O O O O O O Si O Si Si Si O Si Si O O O Si O O O O O O O O O Hf O O Hf O O O O Hf Hf O Hf Hf O O O O O O O Hf Hf Hf O O O Hf O O O O Hf O O O O O Hf Hf O O O O Hf O O O Hf Hf O O Hf Hf O O O Hf O Hf O O Hf Hf O Hf O Hf O O O O B O O O Gd Gd O Gd O O O Gd O O O B Gd O Gd", "tags": "11111101011001100110110011000111111010000000110010101101010001010100000021221212222211112112111112211221111222121222221121212211222221111121221111111111111111111111", "positions_angstrom": [[4.84, 4.354, 15.263], [7.02, 6.155, 14.578], [9.139, 9.921, 11.133], [2.763, 1.416, 11.642], [9.693, 6.578, 11.825], [1.074, 9.998, 13.148], [4.453, 9.65, 7.219], [-0.066, 4.62, 13.975], [8.537, 1.467, 6.77], [10.266, -0.377, 15.504], [6.097, 4.787, 14.264], [7.376, 3.233, 5.457], [0.946, 4.693, 7.459], [2.368, 10.363, 12.147], [5.944, 10.44, 10.938], [6.876, 3.673, 9.38], [5.668, 2.308, 6.982], [4.829, 9.363, 13.846], [1.529, 2.161, 10.827], [7.638, 4.477, 6.498], [7.256, 4.897, 10.38], [6.984, 2.144, 9.882], [7.037, 1.801, 6.242], [3.736, 7.984, 9.278], [0.989, 3.527, 13.462], [10.169, 10.274, 10.03], [4.227, 7.091, 6.871], [0.634, 2.072, 7.05], [2.06, 8.692, 7.352], [8.974, 8.897, 13.696], [5.297, 5.203, 12.882], [1.159, 6.896, 10.121], [0.58, 7.883, 14.84], [0.914, 3.263, 11.833], [0.866, 0.636, 10.706], [10.15, 5.696, 7.483], [6.899, 6.457, 10.044], [1.544, 3.213, 7.788], [5.978, 0.838, 9.629], [6.539, 0.26, 5.865], [0.088, 8.867, 9.184], [5.784, 6.479, 8.848], [7.687, 3.846, 7.996], [4.573, 2.698, 8.108], [4.823, 6.622, 12.286], [2.615, 7.621, 10.467], [0.469, 8.68, 7.602], [9.09, 5.178, 6.357], [2.388, 9.062, 11.16], [5.279, 3.87, 9.023], [8.202, 7.456, 10.027], [10.352, 9.984, 6.827], [3.677, 10.176, 13.114], [0.013, 9.279, 14.114], [9.738, 0.863, 8.957], [3.274, 3.89, 15.33], [5.798, 6.813, 7.24], [9.93, 6.747, 10.261], [4.536, 1.378, 9.064], [9.944, 0.983, 7.357], [3.575, 8.362, 7.689], [6.096, 7.106, 11.339], [6.461, 5.6, 6.411], [0.678, 2.135, 14.193], [6.073, 9.755, 7.082], [4.767, 7.781, 13.42], [9.519, 5.755, 8.976], [6.605, 8.215, 6.93], [3.15, 3.108, 7.447], [6.627, 10.364, 8.498], [1.504, 2.949, 9.376], [10.481, 7.232, 7.085], [4.207, 0.86, 22.31], [3.451, 6.604, 11.447], [0.704, 7.581, 23.7], [0.702, 8.835, 22.117], [4.897, 9.628, 17.921], [5.953, 4.996, 22.599], [6.361, 9.887, 13.712], [0.707, 6.109, 22.312], [5.953, 3.621, 24.07], [7.701, 8.837, 22.117], [9.454, 4.998, 22.6], [4.206, 2.329, 23.701], [8.575, 6.542, 16.424], [0.633, 3.473, 20.015], [9.34, 0.764, 18.679], [9.41, 4.684, 20.456], [7.704, 6.112, 22.31], [2.282, -0.206, 16.625], [4.233, 1.545, 18.478], [0.707, 3.583, 22.12], [0.631, 4.584, 18.371], [6.172, 9.893, 20.496], [2.547, 5.615, 18.225], [0.564, 8.7, 19.912], [1.256, 8.597, 16.674], [2.456, 1.182, 24.127], [2.454, 3.622, 24.078], [0.065, 9.56, 18.146], [7.667, 3.278, 20.088], [9.449, 1.183, 24.127], [2.456, 6.433, 24.128], [2.378, 2.123, 20.4], [7.548, 4.398, 18.338], [4.138, 0.689, 16.615], [3.227, 2.298, 15.82], [5.954, 8.873, 24.075], [7.705, 0.864, 22.301], [4.204, 6.111, 22.308], [0.941, 1.519, 18.745], [9.452, -0.253, 22.6], [4.168, 3.104, 20.052], [5.953, 6.43, 24.126], [9.454, 6.432, 24.126], [4.21, 8.836, 22.115], [4.201, 3.584, 22.119], [2.454, -0.253, 22.6], [4.254, 4.294, 18.465], [9.465, 2.232, 20.098], [0.703, 0.859, 22.317], [5.819, 5.644, 18.742], [4.206, 7.581, 23.699], [9.248, 1.665, 16.805], [2.454, 8.874, 24.068], [7.704, 2.331, 23.696], [4.805, 7.962, 16.891], [5.891, 2.125, 20.365], [7.704, 3.589, 22.114], [5.959, 1.18, 24.124], [7.703, 7.581, 23.701], [9.453, 3.624, 24.071], [5.956, -0.256, 22.599], [2.421, 4.729, 20.293], [7.547, 1.837, 18.631], [7.784, 8.682, 20.056], [6.0, 0.563, 18.94], [7.794, 9.865, 18.372], [0.704, 2.332, 23.704], [5.964, 4.659, 20.502], [2.455, 4.994, 22.604], [9.449, 8.874, 24.072], [9.476, 10.041, 20.446], [7.121, 7.058, 19.228], [4.502, 9.474, 15.432], [1.831, 1.043, 19.726], [6.809, 8.19, 16.014], [6.181, 1.076, 16.434], [1.99, -0.23, 20.184], [7.439, 2.934, 16.522], [9.317, 5.985, 18.529], [9.506, 7.522, 20.101], [7.758, 10.015, 15.51], [7.143, 3.568, 14.443], [6.094, 6.206, 16.805], [2.896, 7.508, 16.518], [0.885, 1.516, 16.141], [2.507, 4.744, 16.47], [1.193, 7.302, 18.481], [2.516, 4.006, 13.902], [7.212, 6.801, 16.053], [9.345, 6.39, 14.001], [4.223, 6.868, 18.59], [7.363, 9.093, 11.81]]}, "run_times": ["melt and quench of 2 cells with the learned potential PET-MAD, 64 runs (164 atoms): 2,567 to 9,556 s each on 4 vCPUs (AMD EPYC, Intel Xeon).", "r²SCAN relaxation in VASP, 128 runs (164 atoms): 756 to 5,720 s each on 16 vCPUs (AMD EPYC, Intel Xeon).", "HSE06 single point in VASP, 4 runs (164 atoms): 1,456 to 2,248 s each on 16 vCPUs (AMD EPYC, Intel Xeon)."]}